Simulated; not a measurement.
{"formula": "Au3Zn", "space_group": "Cmce", "property": "plasma frequency and Fermi velocity", "method": {"name": "r²SCAN", "program": "The DFT code and BoltzTraP2 26.3.1", "known_error": "In our tests on 28 metals, its plasma frequencies missed the measured ones by 13% in the median and were mostly too high, most of all in the magnets Fe and FeSn, at 1.7 and 2.6 times the measured."}, "notes": ["BoltzTraP2 interpolated the bands from 6380 irreducible k-points. The sums over the Fermi surface are at 300 K, without spin–orbit coupling. The plasma frequency is Drude's, unscreened. All electrons are taken to have one mean free path λ, which isn't calculated. Correlations that make electrons heavier are left out."], "structure": {"cell": {"a": 16.634, "b": 5.657, "c": 5.652}, "sites": [["Au", "8d", 0.1189, 0, 0], ["Au", "8e", 0.25, 0.2514, 0.25], ["Au", "8f", 0, 0.1794, 0.3204], ["Zn", "8d", 0.3632, 0, 0]], "relaxed_in": "r²SCAN", "starting_structure": "a measured one from the Crystallography Open Database"}, "values": {"plasma_frequency_eV": 5.07, "rms_fermi_velocity_1e5_m_per_s": 8.99, "resistivity_times_mean_free_path_1e-16_ohm_m2": 18.6, "lowest_plasma_frequency_eV": 4.86, "highest_plasma_frequency_eV": 5.18, "resistivity_times_mean_free_path_along_best_axis_1e-16_ohm_m2": 17.3, "resistivity_times_mean_free_path_along_worst_axis_1e-16_ohm_m2": 21.2}, "ground_state": {"method": "r²SCAN", "program": "dft", "energy_above_hull_meV_per_atom": 0, "magnetic_order": "none"}, "notes_on_the_results": {"notes": ["The plasma frequency is 5.18 eV along b, 5.16 along c and 4.86 along a, with a root mean square of 5.07.", "The resistivity times λ is 17.3 × 10⁻¹⁶ Ω m² along b, 17.7 along c and 21.2 along a, with a harmonic mean of 18.6."]}, "run_times": {"this_property": ["r²SCAN single point with band energies, 24 runs (16 atoms, 200 k-points): from 14 s (bands at 58 k-points) to 55 s (bands at 320 k-points) on 16 vCPUs, summing to 15 min.", "BoltzTraP2, band interpolation and Boltzmann transport, 5 runs (16 atoms): from 14 s (8 bands, 58 irreducible k-points) to 50 s (8 bands, 2,346 irreducible k-points) on 4 vCPUs (AMD EPYC), summing to 1.8 min.", "BoltzTraP2, band interpolation and Boltzmann transport (16 atoms, 8 bands, 6,380 irreducible k-points): 2.4 min on 32 vCPUs (Intel Xeon).", "Together these used 5.4 vCPU-hours."]}}